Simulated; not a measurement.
{"formula": "C19H12ClN3O", "space_group": "P-1", "property": "electric field gradients and quadrupole couplings", "method": {"name": "r²SCAN+rVV10", "program": "dft", "known_error": "In our tests on 74 crystals, 83 quadrupole couplings of various elements lay typically 10% from the measured ones, and within 25% four times in five, though small ones can be far off."}, "notes": ["The gradients are for atoms at rest. Vzz is the tensor's principal value of largest size. A coupling is the size of eQVzz/h, for the isotope's tabulated quadrupole moment Q (Stone, IAEA, INDC(NDS)-0833, 2021). A site's number counts its element's sites in the structure's order.", "Our tests had no ²H, and no ¹⁴N in a molecule. Where water or a CH₃, NH₃ or NH₄ group turns, a measured coupling is an average, and can be far smaller.", "The remaining notes are on the crystal's structure and ground state.", "In a crystal of molecules, the gap in r²SCAN+rVV10 was typically 35 to 45% narrower than by G₀W₀ in our tests."], "caution": "Some of these results are doubtful; see the notes after them.", "structure": {"cell": {"a": 5.936, "b": 11.297, "c": 11.077, "alpha": 95.2, "beta": 102.02, "gamma": 100.78}, "sites": [["C", "2i", 0.006, 0.2586, 0.1003], ["C", "2i", 0.0251, 0.6408, 0.5985], ["C", "2i", 0.0548, 0.6293, 0.9202], ["C", "2i", 0.1576, 0.8488, 0.9547], ["C", "2i", 0.1724, 0.5767, 0.665], ["C", "2i", 0.2389, 0.8052, 0.3259], ["C", "2i", 0.2347, 0.253, 0.1797], ["C", "2i", 0.2479, 0.9232, 0.3008], ["C", "2i", 0.2694, 0.6247, 0.9944], ["C", "2i", 0.3748, 0.844, 0.028], ["C", "2i", 0.3299, 0.0285, 0.6239], ["C", "2i", 0.3358, 0.147, 0.5972], ["C", "2i", 0.3477, 0.7706, 0.6728], ["C", "2i", 0.3393, 0.2726, 0.8737], ["C", "2i", 0.432, 0.7321, 0.0492], ["C", "2i", 0.4158, 0.3537, 0.2137], ["C", "2i", 0.4486, 0.7714, 0.3758], ["C", "2i", 0.457, 0.1297, 0.2878], ["C", "2i", 0.4625, 0.0077, 0.3234], ["H", "2i", 0.0629, 0.4552, 0.1256], ["H", "2i", 0.1108, 0.9351, 0.9386], ["H", "2i", 0.0734, 0.7394, 0.306], ["H", "2i", 0.0882, 0.9529, 0.2621], ["H", "2i", 0.1508, 0.484, 0.6841], ["H", "2i", 0.1544, 0.3938, 0.4528], ["H", "2i", 0.1633, 0.9636, 0.604], ["H", "2i", 0.1752, 0.1748, 0.5552], ["H", "2i", 0.2143, 0.1837, 0.8444], ["H", "2i", 0.3177, 0.5379, 0.0059], ["H", "2i", 0.4134, 0.4427, 0.1857], ["H", "2i", 0.5004, 0.9274, 0.0712], ["O", "2i", 0.2821, 0.3656, 0.8421], ["N", "2i", 0.1314, 0.759, 0.6032], ["N", "2i", 0.2586, 0.1436, 0.2158], ["N", "2i", 0.379, 0.6591, 0.7126], ["Cl", "2i", 0.4358, 0.6213, 0.4036]], "relaxed_in": "r²SCAN+rVV10", "starting_structure": "a measured one from the Crystallography Open Database"}, "values": {"sites": {"C1": {"Vzz_1e21_V_per_m2": 3.09, "asymmetry": 0.33}, "C2": {"Vzz_1e21_V_per_m2": -2.19, "asymmetry": 0.9}, "C3": {"Vzz_1e21_V_per_m2": 2.86, "asymmetry": 0.17}, "C4": {"Vzz_1e21_V_per_m2": 2.92, "asymmetry": 0.13}, "C5": {"Vzz_1e21_V_per_m2": -2.42, "asymmetry": 0.83}, "C6": {"Vzz_1e21_V_per_m2": 2.66, "asymmetry": 0.3}, "C7": {"Vzz_1e21_V_per_m2": 1.64, "asymmetry": 0.9}, "C8": {"Vzz_1e21_V_per_m2": 3.18, "asymmetry": 0.08}, "C9": {"Vzz_1e21_V_per_m2": 3.38, "asymmetry": 0.07}, "C10": {"Vzz_1e21_V_per_m2": 3.34, "asymmetry": 0.13}, "C11": {"Vzz_1e21_V_per_m2": 3.25, "asymmetry": 0.18}, "C12": {"Vzz_1e21_V_per_m2": 2.65, "asymmetry": 0.29}, "C13": {"Vzz_1e21_V_per_m2": -2.1, "asymmetry": 0.83}, "C14": {"Vzz_1e21_V_per_m2": 5.05, "asymmetry": 0.18}, "C15": {"Vzz_1e21_V_per_m2": 2.41, "asymmetry": 0.29}, "C16": {"Vzz_1e21_V_per_m2": -2.68, "asymmetry": 0.08}, "C17": {"Vzz_1e21_V_per_m2": -3.79, "asymmetry": 0.7}, "C18": {"Vzz_1e21_V_per_m2": 2.52, "asymmetry": 0.37}, "C19": {"Vzz_1e21_V_per_m2": 2.32, "asymmetry": 0.57}, "H1": {"Vzz_1e21_V_per_m2": 2.88, "asymmetry": 0.07, "isotope": "2H", "quadrupole_coupling_size_MHz": 0.199, "highest_NQR_line_MHz": 0.153}, "H2": {"Vzz_1e21_V_per_m2": 2.88, "asymmetry": 0.05, "isotope": "2H", "quadrupole_coupling_size_MHz": 0.199, "highest_NQR_line_MHz": 0.151}, "H3": {"Vzz_1e21_V_per_m2": 2.81, "asymmetry": 0.08, "isotope": "2H", "quadrupole_coupling_size_MHz": 0.194, "highest_NQR_line_MHz": 0.15}, "H4": {"Vzz_1e21_V_per_m2": 2.88, "asymmetry": 0.05, "isotope": "2H", "quadrupole_coupling_size_MHz": 0.199, "highest_NQR_line_MHz": 0.152}, "H5": {"Vzz_1e21_V_per_m2": 2.92, "asymmetry": 0.1, "isotope": "2H", "quadrupole_coupling_size_MHz": 0.202, "highest_NQR_line_MHz": 0.156}, "H6": {"Vzz_1e21_V_per_m2": 2.93, "asymmetry": 0.07, "isotope": "2H", "quadrupole_coupling_size_MHz": 0.202, "highest_NQR_line_MHz": 0.155}, "H7": {"Vzz_1e21_V_per_m2": 2.79, "asymmetry": 0.06, "isotope": "2H", "quadrupole_coupling_size_MHz": 0.192, "highest_NQR_line_MHz": 0.147}, "H8": {"Vzz_1e21_V_per_m2": 2.73, "asymmetry": 0.08, "isotope": "2H", "quadrupole_coupling_size_MHz": 0.189, "highest_NQR_line_MHz": 0.145}, "H9": {"Vzz_1e21_V_per_m2": 2.48, "asymmetry": 0.05, "isotope": "2H", "quadrupole_coupling_size_MHz": 0.171, "highest_NQR_line_MHz": 0.131}, "H10": {"Vzz_1e21_V_per_m2": 2.87, "asymmetry": 0.04, "isotope": "2H", "quadrupole_coupling_size_MHz": 0.198, "highest_NQR_line_MHz": 0.15}, "H11": {"Vzz_1e21_V_per_m2": 2.83, "asymmetry": 0.11, "isotope": "2H", "quadrupole_coupling_size_MHz": 0.196, "highest_NQR_line_MHz": 0.152}, "H12": {"Vzz_1e21_V_per_m2": 2.85, "asymmetry": 0.06, "isotope": "2H", "quadrupole_coupling_size_MHz": 0.197, "highest_NQR_line_MHz": 0.151}, "O": {"Vzz_1e21_V_per_m2": -17.4, "asymmetry": 0.28, "isotope": "17O", "quadrupole_coupling_size_MHz": 10.8, "highest_NQR_line_MHz": 3.19}, "N1": {"Vzz_1e21_V_per_m2": -7.92, "asymmetry": 0.12, "isotope": "14N", "quadrupole_coupling_size_MHz": 3.92, "highest_NQR_line_MHz": 3.06}, "N2": {"Vzz_1e21_V_per_m2": -9.52, "asymmetry": 0.08, "isotope": "14N", "quadrupole_coupling_size_MHz": 4.71, "highest_NQR_line_MHz": 3.62}, "N3": {"Vzz_1e21_V_per_m2": -2.46, "asymmetry": 0.21, "isotope": "14N", "quadrupole_coupling_size_MHz": 1.21, "highest_NQR_line_MHz": 0.975}, "Cl": {"Vzz_1e21_V_per_m2": 33.8, "asymmetry": 0.13, "Vzz_axis": "towards a neighbouring C", "isotope": "35Cl", "quadrupole_coupling_size_MHz": 66.9, "highest_NQR_line_MHz": 33.5}}}, "ground_state": {"method": "r²SCAN+rVV10", "program": "dft", "energy_above_hull_meV_per_atom": 273, "magnetic_order": "none"}, "notes_on_the_results": {"notes": ["By Löwdin's projections, Cl's p orbital along the axis of Vzz holds 1.29 electrons, and the two across it 1.94 each on average. These counts move charge from anions to cations, so they compare only between sites with like neighbours, and to about 0.03 electron. In our tests such counts followed large changes of a gradient, but not always those of about 10%.", "Where the asymmetry is near 1, Vzz's sign and axis say little.", "The remaining notes are on the crystal's structure and ground state.", "Its volume ends 6% smaller and its cell's c ends 12% shorter than in the measured structure from which it began. The calculation leaves out thermal and zero-point expansion."]}, "run_times": {"this_property": ["r²SCAN+rVV10 single point with electric field gradients (72 atoms, 72 k-points): 42 s on 16 vCPUs (Intel Xeon).", "r²SCAN+rVV10 single point (72 atoms, 72 k-points): 45 s on 16 vCPUs (AMD EPYC).", "Together these used 23 vCPU-minutes."]}}